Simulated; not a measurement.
{"formula": "KPb2LaBr8", "space_group": "P2/m", "property": "band gap", "method": {"name": "HSE06, without phonons or spin–orbit coupling, but for the values that name the coupling", "program": "dft", "known_error": "In our tests on ten halides of Tl or Pb, HSE06 without spin–orbit coupling missed the measured gap by 0.3 eV on average, either way."}, "notes": ["The change that spin–orbit coupling makes to the gap is from HSE06 made self-consistent with it.", "If this is a halide perovskite, its gap with the coupling is far too narrow: in our tests by 0.5 eV with germanium, and in static cubic cells by 1.1 to 2.1 with tin and 1.5 with lead.", "Coordinates of k are in the reciprocal axes of the conventional cell."], "structure": {"cell": {"a": 6.838, "b": 9.137, "c": 7.143, "beta": 90.54}, "sites": [["K", "1a", 0, 0, 0], ["Pb", "2l", 0.5, 0.2439, 0.5], ["La", "1b", 0, 0.5, 0], ["Br", "2m", 0.2556, 0, 0.63], ["Br", "2n", 0.2381, 0.5, 0.6545], ["Br", "4o", 0.2573, 0.269, 0.1458]], "relaxed_in": "r²SCAN+rVV10", "starting_structure": "a calculated one from the Alexandria database"}, "values": {"band_gap_eV": 3.89, "gap_type": "direct", "valence_top_at": "zone-boundary point k = (0.5, 0, 0)", "conduction_bottom_at": "zone-boundary point k = (0.5, 0, 0)", "least_direct_gap_eV": 3.89, "band_gap_with_spin_orbit_eV": 3.28, "least_direct_gap_with_spin_orbit_eV": 3.28}, "ground_state": {"method": "r²SCAN+rVV10", "program": "dft", "energy_above_hull_meV_per_atom": 80, "band_gap_eV": 3.4, "band_gap_with_spin_orbit_eV": 2.81, "magnetic_order": "none"}, "run_times": {"this_property": ["HSE06 single point with band energies, 2 runs (12 atoms): 10 s (8 k-points, bands at 1 k-point) and 34 s (12 k-points, bands at 7 k-points) on 16 vCPUs (Intel Xeon).", "HSE06+SOC single point with band energies (12 atoms, 8 k-points, bands at 1 k-point): 45 s on 16 vCPUs (Intel Xeon).", "Together these used 24 vCPU-minutes."]}}